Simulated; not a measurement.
{"formula": "Na5AgS3", "space_group": "C2/c", "property": "Bader charges", "method": {"name": "r²SCAN, with Bader's analysis of the density", "program": "our DFT code", "known_error": "In our tests on over 100 crystals, our DFT code's and VASP's mean charges of an element differed by 0.01 e in the median, and by about 0.3 e at most, in perchlorates, where our DFT code's match a calculation with all the electrons."}, "notes": ["Sites are numbered by element in the order of the structure's list, and are given only where an element's atoms differ by 0.05 e or more.", "A Bader charge is not an oxidation state: in a salt it's usually smaller, and in an alloy it also counts how the atoms share the space.", "Our own script averages the atoms' charges, and gives any maximum of the density on a bond between two like atoms of a non-metal or metalloid to those atoms.", "The remaining notes are on the crystal's structure and ground state.", "r²SCAN puts Cu's and Ag's filled d levels too high, so such a compound's gap is typically 0.6 to 1.1 eV too narrow, and can close."], "values": {"mean_charges_e": {"Na": 0.83, "Ag": 0.25, "S": -1.47}, "charges_of_unlike_sites_e": {"S1": -1.41, "S2": -1.5}, "mean_basin_volumes_Å3": {"Na": 9.8, "Ag": 26.7, "S": 41.1}}, "structure": {"cell": {"a": 14.337, "b": 6.43, "c": 9.122, "beta": 108.54}, "sites": [["Na", "4e", 0, 0.245, 0.25], ["Na", "8f", 0.1646, 0.2494, 0.585], ["Na", "8f", 0.1639, 0.2515, 0.0792], ["Ag", "4e", 0, 0.7377, 0.25], ["S", "4a", 0, 0, 0], ["S", "8f", 0.1641, 0.4959, 0.8319]], "relaxed_in": "r²SCAN", "starting_structure": "a calculated one from the Alexandria database"}, "ground_state": {"method": "r²SCAN", "program": "our DFT code", "energy_above_hull_meV_per_atom": 36, "magnetic_order": "none"}, "run_times": {"this_property": ["Our DFT code, r²SCAN single point with Bader charges (18 atoms, 108 k-points): 10 s on 16 vCPUs (Intel Xeon)."]}}